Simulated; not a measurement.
{"formula": "Zr3TiMn8", "space_group": "P3m1", "property": "plasma frequency and Fermi velocity", "method": {"name": "r²SCAN", "program": "The DFT code and BoltzTraP2 26.3.1", "known_error": "In our tests on 28 metals, its plasma frequencies missed the measured ones by 13% in the median and were mostly too high, most of all in the magnets Fe and FeSn, at 1.7 and 2.6 times the measured."}, "notes": ["BoltzTraP2 interpolated the bands from 1106 irreducible k-points. The sums over the Fermi surface are at 300 K, without spin–orbit coupling, averaged over magnetic domains. The plasma frequency is Drude's, unscreened. All electrons are taken to have one mean free path λ, which isn't calculated. Correlations that make electrons heavier are left out.", "These are the figures of the magnetic order that is given, and can change much with that order.", "The remaining notes are on the crystal's structure and ground state.", "A non-collinear magnetic order, of which none was calculated, may be lower.", "r²SCAN can give a metal moments that are too large, or that the real one lacks, and can choose the wrong order.", "r²SCAN's large moments on Mn made several metals' volumes over 5% too large in our tests."], "caution": "The crystal's structure or ground state is in some doubt; see the notes after the results.", "values": {"plasma_frequency_eV": 1.7, "rms_fermi_velocity_1e5_m_per_s": 1.89, "resistivity_times_mean_free_path_1e-16_ohm_m2": 34.8, "lowest_plasma_frequency_eV": 1.54, "highest_plasma_frequency_eV": 1.98, "resistivity_times_mean_free_path_along_best_axis_1e-16_ohm_m2": 26.6, "resistivity_times_mean_free_path_along_worst_axis_1e-16_ohm_m2": 41.1}, "structure": {"cell": {"a": 5.185, "c": 8.28}, "sites": [["Zr", "1a", 0, 0, 0], ["Zr", "1a", 0, 0, 0.3666], ["Zr", "1b", "1/3", "2/3", 0.512], ["Ti", "1b", "1/3", "2/3", 0.8686], ["Mn", "1c", "2/3", "1/3", 0.4364], ["Mn", "1c", "2/3", "1/3", 0.9353], ["Mn", "3d", 0.4953, 0.5047, 0.1829], ["Mn", "3d", 0.8373, 0.1627, 0.69]], "relaxed_in": "r²SCAN", "starting_structure": "a calculated one from the Materials Project"}, "ground_state": {"method": "r²SCAN", "program": "dft", "energy_above_hull_meV_per_atom": 2, "magnetic_order": "antiferromagnetic"}, "notes_on_the_results": {"notes": ["The plasma frequency is 1.54 eV in the ab plane and 1.98 along c, with a root mean square of 1.70. On their own k-mesh, these sums have 0.49 states per eV and atom at the Fermi level.", "The resistivity times λ is 41.1 × 10⁻¹⁶ Ω m² in the ab plane and 26.6 along c, with a harmonic mean of 34.8.", "The remaining notes are on the crystal's structure and ground state.", "In its magnetic order, a distortion strains the crystal by up to 1.3% and shifts atoms by up to 0.10 Å, which is averaged out in the structure that is given."]}, "run_times": {"this_property": ["r²SCAN single point with band energies, 14 runs (24 atoms, 216 k-points, spin-polarised): from 2.3 min (bands at 64 k-points) to 5.8 min (bands at 277 k-points) on 16 vCPUs (AMD EPYC), summing to 56 min.", "BoltzTraP2, band interpolation and Boltzmann transport, 4 runs (24 atoms, 26 bands): from 4 s (64 irreducible k-points) to 9 s (1,106 irreducible k-points) on 4 vCPUs, summing to 22 s.", "Together these used 15 vCPU-hours."]}}